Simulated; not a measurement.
{"formula": "Co2MnSn", "space_group": "Fm-3m", "property": "relaxed structure and ground state", "method": {"name": "vdW-DF-cx", "program": "VASP 6.6.1", "in_general": "The crystal is relaxed with density functional theory in VASP, a plane-wave PAW code, using vdW-DF-cx, a nonlocal van der Waals functional, with spin. DFT starts from a learned potential's guess (PET-MAD or PET-OMat) where that lies near the starting structure, and from the starting structure too where the guess goes far. A few collinear magnetic orders are tried wherever a moment survives, and the relaxation keeps the starting symmetry unless such an order lowers it. All this is at 0 K, for perfectly ordered crystals, without zero-point energy, spin–orbit coupling or a Hubbard U. VASP gives the energies, forces and stresses, and our own optimiser moves the atoms and the cell, with the stress corrected for the finite cutoff.", "caveats": ["This functional's exchange is a GGA's, which makes a magnetic insulator's gap far too narrow, or closes it. In our test rev-vdW-DF2 gave NiCl₂ 1.0 eV, where HSE06 gave 4.2."]}, "notes": ["This functional's exchange is a GGA's, which makes a magnetic insulator's gap far too narrow, or closes it. In our test rev-vdW-DF2 gave NiCl₂ 1.0 eV, where HSE06 gave 4.2."], "values": {"volume_Å3_per_atom": 12.93, "density_g_per_cm3": 9.36, "formation_energy_eV_per_atom": -0.108, "band_gap_eV": 0.0, "magnetic_order": "ferromagnetic", "net_spin_moment_μB_per_formula_unit": 5.03, "largest_atomic_spin_moment_μB": 3.11}, "structure": {"cell": {"a": 5.914}, "sites": [["Co", "8c", 0.25, 0.25, 0.25], ["Mn", "4a", 0, 0, 0], ["Sn", "4b", 0.5, 0.5, 0.5]], "relaxed_in": "vdW-DF-cx", "starting_structure": "a measured one from the Crystallography Open Database", "before_relaxation": {"space_group": "Fm-3m", "cell": {"a": 6.01}, "sites": [["Co", "8c", 0.25, 0.25, 0.25], ["Mn", "4a", 0, 0, 0], ["Sn", "4b", 0.5, 0.5, 0.5]]}}, "measured": ["Measured at an unlisted temperature: a = 6.010 Å (Monatshefte für Chemie 107, 977, 1976; COD 1525316). The relaxed volume is 4.7% smaller."], "notes_on_the_results": {"notes": ["Relaxed Co₂MnSn: space group Fm-3m, 4 atoms in the primitive cell, 12.93 Å³ per atom, 9.36 g/cm³", "Neighbours: Co has 4 Mn at 2.56 Å, 4 Sn at 2.56 Å and 6 Co at 2.96 Å. Mn has 8 Co at 2.56 Å and 6 Sn at 2.96 Å. Sn has 8 Co at 2.56 Å and 6 Mn at 2.96 Å.", "Formation energy: −0.108 eV per atom, from ferromagnetic hcp Co (space group P6_3/mmc), antiferromagnetic fcc Mn (space group Fm-3m, not its usual form) and white Sn (space group I4_1/amd; vdW-DF-cx puts this form 56 meV per atom lower than grey Sn).", "Magnetism: ferromagnetic, with a net moment of 5.03 μB per formula unit (μ₀M = 1.133 T). The moments within atomic spheres, whose radii are about 0.4 of each atom's shortest bond and so grow with it, are Co 0.99, Mn 3.11, Sn −0.04 μB.", "This is the lowest state found from eight collinear starts. On the structure relaxed from parallel spins, rougher runs with fewer k-points give the states these energies in meV per Co or Mn atom, by the share of Mn–Mn pairs that are opposed: parallel, 0; half at 4.18 Å and 2/3 at 5.91 Å, +103; half at 4.18 Å and all at 5.91 Å, +118; 2/3 at 4.18 Å and none at 5.91 Å, +123. With each relaxed and with the full k-points, the best other state of this shape lies 119 meV per Co or Mn atom higher. One opposed order ends in a cell of another shape, which differs from this one by a strain of up to 10%, and lies 97 meV per Co or Mn atom above this state. That isn't a coupling of the spins, and isn't counted as one. An order that turns over less often, as with two layers up and two down, or unevenly, as with one spin in four, lies closer to parallel spins, at +103 meV per Co or Mn atom in the rougher runs, but isn't counted as the best other state. The list leaves out further states, from +136 up.", "Band gap (vdW-DF-cx): none, so it is a metal. The density of states at the Fermi level, averaged over about 0.1 eV, is 0.32 per eV per atom. Its spin polarisation is 80%, in favour of the majority spin. It isn't a half-metal: the minority spin has a gap of 0.30 eV, but the Fermi level lies 0.16 eV below it."]}, "run_times": {"this_calculation": ["VASP, vdW-DF-cx single point, 12 runs (spin-polarised): from 18 s (4 atoms, 8×8×8 k-mesh, light settings) to 5.3 min (8 atoms, 432 k-points) on 16 vCPUs, summing to 26 min.", "VASP, vdW-DF-cx single point (16 atoms, 108 k-points, spin-polarised, light settings): 3.8 min on 32 vCPUs (Intel Xeon).", "The learned potential PET-OMat, finite-difference Hessian to precondition DFT's relaxation, 7 runs: from 11 s (4 atoms) to 13 s (8 atoms) on 4 vCPUs (AMD EPYC), summing to 87 s.", "VASP, vdW-DF-cx relaxation, 7 runs (spin-polarised): from 1.9 min (4 atoms, 7×7×7 k-mesh, 3 steps) to 14 min (8 atoms, 245 k-points, 7 steps) on 16 vCPUs, summing to 53 min.", "VASP, vdW-DF-cx single point with band energies (4 atoms, 13×13×13 k-mesh, bands at 91 k-points, spin-polarised): 53 s on 16 vCPUs (AMD EPYC).", "Together these used 24 vCPU-hours."]}}